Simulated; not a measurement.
{"formula": "Tl2Cu3(SeO3)4", "space_group": "P-1", "property": "relaxed structure and formation energy", "method": {"name": "r²SCAN+U (U = 3 eV on Cu)", "program": "our DFT code", "known_error": "On oxides, oxysalts and halides of mono- and divalent Cu in our tests, each left out of the fit of its elements' energies, it missed measured formation enthalpies by 0.02 eV per atom on average. Its competing phases and elements may have used any of our builds. Put on one zero, their energies agreed within 0.13 meV per atom in nine of ten, but about one magnetic run in fifty ended in another state."}, "notes": ["The values with spin–orbit coupling rest on a further run, with no atom moved and the spins started along c. All the others leave it out. In our tests on six compounds, our DFT code and VASP differed by 0.01 eV per atom on average in the coupling's effect on the formation energy.", "The hull is built from a list of measured and predicted phases of these elements, in the same method. Most of those were relaxed by a learned potential and then loosely by DFT, which in a few left the potential's cell as it was.", "The energies of the metals with a U, and of O₂, F₂ and Cl₂, each have a shift that is fitted to measured formation enthalpies.", "A label such as Cu1 counts that element's sites, in the structure's order.", "The formation energy is relative to hcp Tl, Cu's fitted energy, trigonal Se and O₂'s fitted energy.", "Our list of phases has no other structure of this formula, so none was compared.", "Its gap is called direct or indirect in the zone of the magnetic cell, which is twice as large as the crystal's primitive cell and folds its bands.", "In our tests on ten oxides and oxychlorides of divalent Cu, the gap in r²SCAN with a U missed measured ones by 0.4 eV on average, and was from 1.0 too narrow to 0.4 too wide.", "r²SCAN+U can choose the wrong magnetic order, or give one to a crystal that really has none.", "Where Cu is beyond divalent, the gap and the moments can be false: r²SCAN with a U gave both to LaCuO₃, whose films are paramagnetic metals (Wang et al., arXiv:2504.07369, 2025)."], "caution": "Some of these results are doubtful; see the notes after them.", "values": {"formation_energy_eV_per_atom": -0.912, "energy_above_hull_meV_per_atom": 1, "band_gap_eV": 1.83, "gap_is_direct": false, "least_direct_gap_eV": 1.87, "density_g_per_cm3": 5.66, "volume_Å3_per_atom": 15.48, "magnetic_order": "antiferromagnetic", "kind_of_order_is_decided_in_this_method": true, "net_moment_μB_per_formula_unit": 0.0, "formation_energy_with_spin_orbit_eV_per_atom": -0.892, "band_gap_with_spin_orbit_eV": 1.83, "dimensions_of_bonding": 3, "is_polar": false, "nearest_neighbours_Å": {"Se–O": 1.64, "Cu–O": 1.92, "Tl–O": 2.78}, "neighbours": {"Tl": "9 O at 2.78 to 3.30 Å [1 more O at 3.55 Å]", "Cu1": "6 O (2 at 1.97, 2 at 2.01 and 2 at 2.37 Å) [CuO₆ octahedron, uneven bonds, angles 86 to 94°]", "Cu2": "4 O at 1.92 to 1.98 Å [CuO₄ square, angles 78 to 96°]", "Se1 and Se2": "3 O at 1.64 to 1.78 Å [SeO₃ trigonal pyramid]", "O1 and O6": "1 Se at 1.71 Å, 1 Cu at 1.92 to 1.94 Å (Se–O–Cu 128 to 129°) and 2 Tl at 2.88 to 3.11 Å", "O2": "1 Se at 1.70 Å, 1 Cu at 1.97 Å (Se–O–Cu 131°) and 1 Tl at 3.30 Å", "O3": "1 Se at 1.74 Å, 2 Cu at 1.95 and 2.37 Å and 1 Tl at 3.10 Å", "O4": "1 Se at 1.78 Å, 2 Cu at 1.98 and 2.01 Å and 1 Tl at 3.25 Å", "O5": "1 Se at 1.64 Å and 2 Tl at 2.78 and 2.97 Å"}, "shortest_distances_of_other_pairs_Å": {"Cu–Cu": 3.52, "Tl–Cu": 3.59}, "lowest_mixture_of_other_formulas": [{"formula": "CuSeO3", "space_group": "Pbca", "share_of_atoms": 0.714, "formation_energy_eV_per_atom": -0.882, "structure_is_from": "the Materials Project"}, {"formula": "Tl2SeO3", "space_group": "P2_1/c", "share_of_atoms": 0.286, "formation_energy_eV_per_atom": -0.99, "structure_is_from": "OQMD"}], "energy_above_that_mixture_meV_per_atom": 1}, "structure": {"cell": {"a": 5.439, "b": 7.677, "c": 8.408, "alpha": 101.61, "beta": 108.04, "gamma": 92.25}, "sites": [["Tl", "2i", 0.131, 0.5563, 0.261], ["Cu", "1a", 0, 0, 0], ["Cu", "2i", 0.3894, 0.7588, 0.7603], ["Se", "2i", 0.1987, 0.1403, 0.4273], ["Se", "2i", 0.4317, 0.1781, 0.8837], ["O", "2i", 0.0399, 0.7184, 0.5965], ["O", "2i", 0.109, 0.9805, 0.2415], ["O", "2i", 0.2671, 0.7707, 0.9562], ["O", "2i", 0.28, 0.199, 0.0454], ["O", "2i", 0.3771, 0.3566, 0.8032], ["O", "2i", 0.4532, 0.2708, 0.4176]], "relaxed_in": "r²SCAN+U (U = 3 eV on Cu)", "before_relaxation": {"source": "a guess, made by putting other elements into another crystal's structure, and relaxing or resizing it with learned potentials", "space_group": "P-1", "cell": {"a": 5.477, "b": 7.604, "c": 8.52, "alpha": 97.55, "beta": 108.06, "gamma": 92.9}, "sites": [["Tl", "2i", 0.1394, 0.5743, 0.2764], ["Cu", "1a", 0, 0, 0], ["Cu", "2i", 0.3877, 0.7534, 0.775], ["Se", "2i", 0.197, 0.141, 0.4141], ["Se", "2i", 0.4363, 0.1788, 0.8748], ["O", "2i", 0.0453, 0.7201, 0.61], ["O", "2i", 0.0983, 0.9826, 0.2407], ["O", "2i", 0.2681, 0.765, 0.9676], ["O", "2i", 0.2919, 0.1797, 0.0383], ["O", "2i", 0.3669, 0.3638, 0.7954], ["O", "2i", 0.4405, 0.276, 0.3912]]}}, "notes_on_the_results": {"notes": ["DFT reaches this structure both by itself and after a learned potential has taken the relaxation's first steps. No distortion of lower symmetry was looked for, except any that an order of spins or orbitals brings, so the crystal may be unstable against one.", "Through its 9 O, Tl shares edges with 2 Tl, 4 Cu and 1 Se, and corners with 2 Tl, 1 Cu and 7 Se. Through its 6 O, Cu1 shares edges with 2 Tl, and corners with 2 Tl, 4 Cu (Cu–O–Cu 116 to 124°) and 6 Se. Through its 4 O, Cu2 shares edges with 3 Tl and 1 Se, and corners with 2 Cu (Cu–O–Cu 116 to 124°) and 2 Se. Through its 3 O, Se1 shares an edge with 1 Tl, and corners with 3 Tl and 3 Cu. Through its 3 O, Se2 shares an edge with 1 Cu, and corners with 4 Tl and 2 Cu.", "Occupations of the d shells' natural orbitals, out of 1 for each spin, with U = 3 eV on Cu: Cu1, majority 1.00 × 3, 0.99 × 2 and minority 1.00 × 2, 0.99 × 2, 0.31; Cu2, majority 1.00 × 3, 0.99, 0.98 and minority 1.00 × 3, 0.98, 0.36.", "The electrons with a U may settle in several states, and this is the lowest that a search found in this cell."]}, "run_times": {"relaxation_and_ground_state": ["The learned potential PET-MAD, first guess at the structure, which DFT may not use (21 atoms): 22 s on 4 vCPUs (AMD EPYC).", "Our DFT code, r²SCAN+U single point, 27 runs (spin-polarised): from 13 s (21 atoms, 36 k-points) to 43 s (42 atoms, 20 k-points, light settings) on 16 vCPUs (Intel Xeon), summing to 9.3 min.", "Our DFT code, r²SCAN+U single point (21 atoms, 36 k-points, light settings): 24 s on 4 vCPUs (Intel Xeon).", "Our DFT code, r²SCAN+U search for the lowest filling of the orbitals, 2 runs (21 atoms, 12 k-points, spin-polarised, light settings): 81 to 83 s each on 4 vCPUs (Intel Xeon).", "Our DFT code, r²SCAN+U search for the lowest filling of the orbitals (42 atoms, 8 k-points, spin-polarised, light settings): 56 s on 16 vCPUs (Intel Xeon).", "Our DFT code, r²SCAN+U relaxation, 4 runs (spin-polarised): from 29 s (21 atoms, 24 k-points, 7 steps) to 4.4 min (42 atoms, 64 k-points, 6 steps) on 16 vCPUs (Intel Xeon), summing to 6.8 min.", "Our DFT code, r²SCAN+U single point with band energies, 4 runs (42 atoms, spin-polarised): from 56 s (12 k-points, bands at 15 k-points) to 3.2 min (64 k-points, bands at 60 k-points) on 16 vCPUs (Intel Xeon), summing to 7.8 min.", "Our DFT code, r²SCAN+U+SOC single point with band energies (42 atoms, 12 k-points, bands at 15 k-points): 3.9 min on 16 vCPUs (Intel Xeon).", "Together these used 7.9 vCPU-hours."]}}